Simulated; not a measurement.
{"series": "Al adatoms at steps of Ag", "what_changes": "the step", "about": "These values are gathered from the members' own records, and the series may have further members that aren't given here. A pair of members is compared in the methods that have both. The methods disagree on it if two put it in opposite orders, each by more than any stated margin, and it's otherwise too close to tell if one is within that margin. Signs are counted likewise. A percentage is null where the mean size is within the margin. Agreement between methods doesn't show that they're right.", "quantities": [{"quantity": "barrier for hopping along the step's foot, in eV", "methods_and_checks": ["Plane-wave PAW in the DFT code. Sites and paths were searched on a learned potential that was corrected to each member's first method, and were converged in every semilocal one, while any hybrid's values are single points. The steps lie only four to six rows apart, and wider terraces weren't tried. That, the slab's thinness and its k-mesh can each move a small value by a large part of itself. A barrier for hopping is the highest saddle on the lowest route that was found from the adatom's lowest site to a copy of it, less that site's energy. Against 5 measured barriers along steps, r²SCAN+rVV10's median error is 35% (0.27 eV), and against 10 measured Ehrlich–Schwoebel barriers it is 0.15 eV (120% of their mean size), with 0.68 eV the worst. PBEsol's are 39% and 136%, and RPBE's 30% and 98%. Always guessing the median measured value would err by 18% and 0.05 eV (44%), so both miss our marks. It was noticed afterwards that one measured descent probably counts from a trap at the step's brink. Counted so, r²SCAN+rVV10's median error falls to 0.10 eV (85%), which still misses. Real steps have kinks, at which descent can be easier."], "members": [{"member": "a B step (with a triangular microfacet) of Ag(111)", "note": "Its own record lists a doubt, and the adatom is only metastable on the surface.", "r²SCAN+rVV10": 0.279, "PBEsol": 0.294, "RPBE": 0.22}, {"member": "a close-packed step of Ag(100)", "r²SCAN+rVV10": 0.419, "PBEsol": 0.449, "RPBE": 0.385}, {"member": "an A step (with a square microfacet) of Ag(111)", "note": "Its own record lists a doubt, and the adatom is only metastable on the surface.", "r²SCAN+rVV10": 0.41, "PBEsol": 0.441, "RPBE": 0.397}], "agreement": {"margin": 0.02, "all methods": {"on_each_member's_sign": {"agree": 3, "disagree": 0}, "on_each_pair's_order": {"agree": 2, "disagree": 0, "too_close_to_tell": 1}}, "PBEsol against r²SCAN+rVV10": {"on_each_member's_sign": {"agree": 3, "disagree": 0}, "on_each_pair's_order": {"agree": 2, "disagree": 0, "too_close_to_tell": 1}, "mean_difference": 0.0253, "mean_absolute_difference_as_percent_of_the_mean_size": 6.9, "mean_absolute_difference_in_changes_between_members_as_percent_of_their_mean_size": 11.4}, "RPBE against r²SCAN+rVV10": {"on_each_member's_sign": {"agree": 3, "disagree": 0}, "on_each_pair's_order": {"agree": 2, "disagree": 0, "too_close_to_tell": 1}, "mean_difference": -0.0353, "mean_absolute_difference_as_percent_of_the_mean_size": 9.6, "mean_absolute_difference_in_changes_between_members_as_percent_of_their_mean_size": 32.9}}}, {"quantity": "Ehrlich–Schwoebel barrier, by a hop, in eV", "methods_and_checks": ["Plane-wave PAW in the DFT code. Sites and paths were searched on a learned potential that was corrected to each member's first method, and were converged in every semilocal one, while any hybrid's values are single points. The steps lie only four to six rows apart, and wider terraces weren't tried. That, the slab's thinness and its k-mesh can each move a small value by a large part of itself. An Ehrlich–Schwoebel barrier is the descent's saddle less that of the terrace's hop. Against 5 measured barriers along steps, r²SCAN+rVV10's median error is 35% (0.27 eV), and against 10 measured Ehrlich–Schwoebel barriers it is 0.15 eV (120% of their mean size), with 0.68 eV the worst. PBEsol's are 39% and 136%, and RPBE's 30% and 98%. Always guessing the median measured value would err by 18% and 0.05 eV (44%), so both miss our marks. It was noticed afterwards that one measured descent probably counts from a trap at the step's brink. Counted so, r²SCAN+rVV10's median error falls to 0.10 eV (85%), which still misses. Real steps have kinks, at which descent can be easier."], "members": [{"member": "a B step (with a triangular microfacet) of Ag(111)", "note": "Its own record lists a doubt, and the adatom is only metastable on the surface.", "r²SCAN+rVV10": 0.381, "PBEsol": 0.391, "RPBE": 0.311}, {"member": "a close-packed step of Ag(100)", "r²SCAN+rVV10": 0.256, "PBEsol": 0.257, "RPBE": 0.206}, {"member": "an A step (with a square microfacet) of Ag(111)", "note": "Its own record lists a doubt, and the adatom is only metastable on the surface.", "r²SCAN+rVV10": 0.334, "PBEsol": 0.359, "RPBE": 0.278}], "agreement": {"margin": 0.02, "all methods": {"on_each_member's_sign": {"agree": 3, "disagree": 0}, "on_each_pair's_order": {"agree": 3, "disagree": 0}}, "PBEsol against r²SCAN+rVV10": {"on_each_member's_sign": {"agree": 3, "disagree": 0}, "on_each_pair's_order": {"agree": 3, "disagree": 0}, "mean_difference": 0.012, "mean_absolute_difference_as_percent_of_the_mean_size": 3.7, "mean_absolute_difference_in_changes_between_members_as_percent_of_their_mean_size": 19.2}, "RPBE against r²SCAN+rVV10": {"on_each_member's_sign": {"agree": 3, "disagree": 0}, "on_each_pair's_order": {"agree": 3, "disagree": 0}, "mean_difference": -0.0587, "mean_absolute_difference_as_percent_of_the_mean_size": 18.1, "mean_absolute_difference_in_changes_between_members_as_percent_of_their_mean_size": 16.0}}}, {"quantity": "Ehrlich–Schwoebel barrier, by exchange, in eV", "methods_and_checks": ["Plane-wave PAW in the DFT code. Sites and paths were searched on a learned potential that was corrected to each member's first method, and were converged in every semilocal one, while any hybrid's values are single points. The steps lie only four to six rows apart, and wider terraces weren't tried. That, the slab's thinness and its k-mesh can each move a small value by a large part of itself. An Ehrlich–Schwoebel barrier is the descent's saddle less that of the terrace's hop. Against 5 measured barriers along steps, r²SCAN+rVV10's median error is 35% (0.27 eV), and against 10 measured Ehrlich–Schwoebel barriers it is 0.15 eV (120% of their mean size), with 0.68 eV the worst. PBEsol's are 39% and 136%, and RPBE's 30% and 98%. Always guessing the median measured value would err by 18% and 0.05 eV (44%), so both miss our marks. It was noticed afterwards that one measured descent probably counts from a trap at the step's brink. Counted so, r²SCAN+rVV10's median error falls to 0.10 eV (85%), which still misses. Real steps have kinks, at which descent can be easier."], "members": [{"member": "a B step (with a triangular microfacet) of Ag(111)", "note": "Its own record lists a doubt, and the adatom is only metastable on the surface.", "r²SCAN+rVV10": -0.046, "PBEsol": -0.061, "RPBE": -0.014}, {"member": "a close-packed step of Ag(100)", "r²SCAN+rVV10": -0.284, "PBEsol": -0.317, "RPBE": -0.354}, {"member": "an A step (with a square microfacet) of Ag(111)", "note": "Its own record lists a doubt, and the adatom is only metastable on the surface.", "r²SCAN+rVV10": -0.041, "PBEsol": -0.043, "RPBE": -0.048}], "agreement": {"margin": 0.02, "all methods": {"on_each_member's_sign": {"agree": 2, "disagree": 0, "too_close_to_tell": 1}, "on_each_pair's_order": {"agree": 2, "disagree": 0, "too_close_to_tell": 1}}, "PBEsol against r²SCAN+rVV10": {"on_each_member's_sign": {"agree": 3, "disagree": 0}, "on_each_pair's_order": {"agree": 2, "disagree": 0, "too_close_to_tell": 1}, "mean_difference": -0.0167, "mean_absolute_difference_as_percent_of_the_mean_size": 13.5, "mean_absolute_difference_in_changes_between_members_as_percent_of_their_mean_size": 12.8}, "RPBE against r²SCAN+rVV10": {"on_each_member's_sign": {"agree": 2, "disagree": 0, "too_close_to_tell": 1}, "on_each_pair's_order": {"agree": 2, "disagree": 0, "too_close_to_tell": 1}, "mean_difference": -0.015, "mean_absolute_difference_as_percent_of_the_mean_size": 29.4, "mean_absolute_difference_in_changes_between_members_as_percent_of_their_mean_size": 42.0}}}, {"quantity": "energy at the step's foot, from the terrace, in eV", "methods_and_checks": ["Plane-wave PAW in the DFT code. Sites and paths were searched on a learned potential that was corrected to each member's first method, and were converged in every semilocal one, while any hybrid's values are single points. The steps lie only four to six rows apart, and wider terraces weren't tried. That, the slab's thinness and its k-mesh can each move a small value by a large part of itself. It is negative where the step's foot binds the adatom more strongly than the terrace does. It wasn't checked against measurements."], "members": [{"member": "a B step (with a triangular microfacet) of Ag(111)", "note": "Its own record lists a doubt, and the adatom is only metastable on the surface.", "r²SCAN+rVV10": -0.737, "PBEsol": -0.774, "RPBE": -0.603}, {"member": "a close-packed step of Ag(100)", "r²SCAN+rVV10": -0.328, "PBEsol": -0.344, "RPBE": -0.255}, {"member": "an A step (with a square microfacet) of Ag(111)", "note": "Its own record lists a doubt, and the adatom is only metastable on the surface.", "r²SCAN+rVV10": -0.764, "PBEsol": -0.782, "RPBE": -0.655}], "agreement": {"margin": 0.02, "all methods": {"on_each_member's_sign": {"agree": 3, "disagree": 0}, "on_each_pair's_order": {"agree": 2, "disagree": 0, "too_close_to_tell": 1}}, "PBEsol against r²SCAN+rVV10": {"on_each_member's_sign": {"agree": 3, "disagree": 0}, "on_each_pair's_order": {"agree": 2, "disagree": 0, "too_close_to_tell": 1}, "mean_difference": -0.0237, "mean_absolute_difference_as_percent_of_the_mean_size": 3.9, "mean_absolute_difference_in_changes_between_members_as_percent_of_their_mean_size": 4.8}, "RPBE against r²SCAN+rVV10": {"on_each_member's_sign": {"agree": 3, "disagree": 0}, "on_each_pair's_order": {"agree": 3, "disagree": 0}, "mean_difference": 0.105, "mean_absolute_difference_as_percent_of_the_mean_size": 17.3, "mean_absolute_difference_in_changes_between_members_as_percent_of_their_mean_size": 14.0}}}, {"quantity": "adsorption energy at the step's foot, in eV", "methods_and_checks": ["Plane-wave PAW in the DFT code. Sites and paths were searched on a learned potential that was corrected to each member's first method, and were converged in every semilocal one, while any hybrid's values are single points. The steps lie only four to six rows apart, and wider terraces weren't tried. That, the slab's thinness and its k-mesh can each move a small value by a large part of itself. An adsorption energy is from the clean slab and the free atom, and is negative where the atom binds. Against 26 measured adsorption energies of metal atoms, nearly all on metals, r²SCAN+rVV10's median error is 26% (0.53 eV; always guessing the measured median gives 15%), and it binds too strongly in 21. That misses our mark of 10%."], "members": [{"member": "a B step (with a triangular microfacet) of Ag(111)", "note": "Its own record lists a doubt, and the adatom is only metastable on the surface.", "r²SCAN+rVV10": -3.658, "PBEsol": -3.873, "RPBE": -2.908}, {"member": "a close-packed step of Ag(100)", "r²SCAN+rVV10": -3.589, "PBEsol": -3.816, "RPBE": -2.852}, {"member": "an A step (with a square microfacet) of Ag(111)", "note": "Its own record lists a doubt, and the adatom is only metastable on the surface.", "r²SCAN+rVV10": -3.625, "PBEsol": -3.839, "RPBE": -2.893}], "agreement": {"margin": 0.02, "all methods": {"on_each_member's_sign": {"agree": 3, "disagree": 0}, "on_each_pair's_order": {"agree": 2, "disagree": 0, "too_close_to_tell": 1}}, "PBEsol against r²SCAN+rVV10": {"on_each_member's_sign": {"agree": 3, "disagree": 0}, "on_each_pair's_order": {"agree": 3, "disagree": 0}, "mean_difference": -0.219, "mean_absolute_difference_as_percent_of_the_mean_size": 6.0, "mean_absolute_difference_in_changes_between_members_as_percent_of_their_mean_size": 18.8}, "RPBE against r²SCAN+rVV10": {"on_each_member's_sign": {"agree": 3, "disagree": 0}, "on_each_pair's_order": {"agree": 2, "disagree": 0, "too_close_to_tell": 1}, "mean_difference": 0.74, "mean_absolute_difference_as_percent_of_the_mean_size": 20.4, "mean_absolute_difference_in_changes_between_members_as_percent_of_their_mean_size": 26.1}}}]}